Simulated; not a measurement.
{"formula": "Ti2Co3Ir3", "space_group": "Pmmm", "property": "relaxed structure and formation energy", "method": {"name": "r²SCAN", "program": "dft", "known_error": "On magnetic metals in our tests, it missed measured formation enthalpies by 0.08 eV per atom and volumes by 2% on average. Its competing phases and elements may have used any of our builds. Put on one zero, their energies agreed within 0.13 meV per atom in nine of ten, but about one magnetic run in fifty ended in another state."}, "notes": ["A learned potential took the relaxation's first steps, and DFT finished it. No distortion of lower symmetry was looked for, except any that an order of spins or orbitals brings, so the crystal may be unstable against one.", "The values with spin–orbit coupling rest on a further run, with no atom moved and the spins started along c. All the others leave it out.", "The hull is built from a list of measured and predicted phases of these elements, in the same method. Most of those were relaxed by a learned potential and then loosely by DFT, which in a few left the potential's cell as it was.", "In our tests the cohesive energies of 22 transition metals missed by 0.4 eV per atom on average, and a compound carries its elements' errors in proportion.", "The states at the Fermi level are averaged over about 0.1 eV.", "A label such as Co1 counts that element's sites, in the structure's order.", "The formation energy is relative to ω-Ti (lower in r²SCAN than its usual form), ferromagnetic fcc Co (lower in r²SCAN than its usual form) and fcc Ir.", "Our list of phases has no other structure of this formula, so none was compared.", "r²SCAN puts the magnetic metals Cr, Fe and Co too low in energy beside many of their compounds, so one that has been made can seem unstable, most of all where that element is among its competing phases. In our tests, the formation energies of CoSb, Co₂P, Zr₂Co, HfCo₂, FeGe, FeSi and Cr₃Si lay about 0.1 to 0.2 eV per atom above measured ones, but those of Pt's alloys with Cr or Fe (CrPt₃, FePt, FePt₃ and Fe₃Pt) lay about as far below.", "r²SCAN can give a metal moments that are too large, or that the real one lacks, and can choose the wrong order."], "structure": {"cell": {"a": 3.728, "b": 3.839, "c": 7.375}, "sites": [["Ti", "2q", 0, 0, 0.2502], ["Co", "1b", 0.5, 0, 0], ["Co", "2t", 0.5, 0.5, 0.2471], ["Ir", "1d", 0.5, 0, 0.5], ["Ir", "1e", 0, 0.5, 0], ["Ir", "1g", 0, 0.5, 0.5]], "relaxed_in": "r²SCAN", "before_relaxation": {"source": "a calculated one from the Alexandria database", "space_group": "Pmmm", "cell": {"a": 3.77, "b": 3.781, "c": 7.359}, "sites": [["Ti", "2q", 0, 0, 0.2438], ["Co", "1b", 0.5, 0, 0], ["Co", "2t", 0.5, 0.5, 0.245], ["Ir", "1d", 0.5, 0, 0.5], ["Ir", "1e", 0, 0.5, 0], ["Ir", "1g", 0, 0.5, 0.5]]}}, "values": {"formation_energy_eV_per_atom": -0.486, "energy_above_hull_meV_per_atom": 82, "cohesive_energy_eV_per_atom": 6.1, "band_gap_eV": 0.0, "states_at_fermi_level_per_eV_per_atom": 0.65, "unenhanced_sommerfeld_coefficient_mJ_per_K2_per_mol_of_atoms": 1.52, "density_g_per_cm3": 13.36, "volume_Å3_per_atom": 13.2, "magnetic_order": "antiferromagnetic", "kind_of_order_is_decided_in_this_method": true, "net_moment_μB_per_formula_unit": 0.0, "formation_energy_with_spin_orbit_eV_per_atom": -0.488, "band_gap_with_spin_orbit_eV": 0.0, "states_at_fermi_level_with_spin_orbit_per_eV_per_atom": 0.63, "dimensions_of_bonding": 3, "is_polar": false, "nearest_neighbours_Å": {"Co–Ir": 2.61, "Ti–Co": 2.62, "Ti–Ir": 2.62}, "neighbours": {"Ti": "6 Ir (2 at 2.62 and 4 at 2.66 Å) and 6 Co (2 at 2.62 and 4 at 2.68 Å) [cuboctahedron]", "Co1": "4 Ti at 2.62 Å, 4 Co at 2.65 Å and 4 Ir at 2.68 Å [cuboctahedron]", "Co2": "6 Ir (2 at 2.61, 2 at 2.64 and 2 at 2.68 Å), 2 Co at 2.65 Å and 4 Ti at 2.68 Å [cuboctahedron]", "Ir1": "4 Ti at 2.62 Å, 4 Ir at 2.68 Å and 4 Co at 2.68 Å [cuboctahedron]", "Ir2": "8 Co (4 at 2.61 and 4 at 2.68 Å) and 4 Ti at 2.66 Å [cuboctahedron]", "Ir3": "4 Co at 2.64 Å, 4 Ti at 2.66 Å and 4 Ir at 2.68 Å [cuboctahedron]"}, "shortest_distances_of_other_pairs_Å": {"Ti–Ti": 3.69}, "lowest_mixture_of_other_formulas": [{"formula": "Co", "share_of_atoms": 0.375}, {"formula": "Ti3Ir5", "space_group": "Cmmm", "share_of_atoms": 0.333, "formation_energy_eV_per_atom": -0.89, "structure_is_from": "Alexandria"}, {"formula": "Ti3Ir4", "space_group": "P-1", "share_of_atoms": 0.292, "formation_energy_eV_per_atom": -0.93, "structure_is_by_analogy": true}], "energy_above_that_mixture_meV_per_atom": 82}, "run_times": {"relaxation_and_ground_state": ["The learned potential PET-OMat, first guess at the structure, which DFT may not use (8 atoms): 11 s on 4 vCPUs (AMD EPYC).", "r²SCAN single point, 4 runs (8 atoms, spin-polarised): from 26 s (100 k-points) to 66 s (448 k-points, light settings) on 4 vCPUs (AMD EPYC), summing to 3.0 min.", "r²SCAN relaxation, 8 runs (spin-polarised): from 19 s (8 atoms, 392 k-points, 6 steps) to 51 s (16 atoms, 450 k-points, 4 steps) on 16 vCPUs (AMD EPYC), summing to 4.5 min.", "r²SCAN single point, 9 runs (8 atoms, light settings): from 13 s to 34 s (both of those: 392 k-points, spin-polarised) on 4 vCPUs (AMD EPYC), summing to 2.9 min.", "r²SCAN single point, 22 runs (spin-polarised): from 14 s (16 atoms, 196 k-points, light settings) to 44 s (16 atoms, 440 k-points) on 16 vCPUs, summing to 8.6 min.", "r²SCAN single point with band energies (16 atoms, 450 k-points, bands at 206 k-points, spin-polarised): 57 s on 16 vCPUs (AMD EPYC).", "r²SCAN single point with density of states (16 atoms, 108 k-points, 864-point k-mesh for the density of states, spin-polarised): 32 s on 16 vCPUs (AMD EPYC).", "r²SCAN+SOC single point with density of states (16 atoms, 108 k-points, 864-point k-mesh for the density of states): 93 s on 16 vCPUs (AMD EPYC).", "Together these used 4.7 vCPU-hours."]}}